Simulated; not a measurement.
{"formula": "Ta2RuSi2", "space_group": "P4/mbm", "property": "orbital make-up of the electronic states", "method": {"name": "r²SCAN, with Löwdin's projections of the states", "program": "our DFT code", "known_error": "In our tests on 61 crystals, our DFT code and VASP agreed within 0.05 eV on a centre and 1 point on a share nine times in ten, but another choice of orbitals often changes a share by 10 to 60% of itself, and typically moves a centre by 0.1 eV, or by 0.3 for an early metal's d and 0.7 for a metal's p."}, "notes": ["Our DFT code projects the states on free atoms' orbitals, made orthogonal by Löwdin's method, and our own script averages over energy, so counts and shares are approximate.", "A shell's centre is the mean energy of the middle 80% of its filled states, over all its element's atoms, and its marks are the means around their 10% and 90% points. Its count includes its share of the bonds, so a formally empty shell has one too.", "Energies are from the Fermi level, and states are counted down to −12 eV, or −17 for Ta 5d and Si 3p. A shell may have gaps between its marks, so its centre is a mean and needn't be a level. Weight in a distant band can pull a mark far out, and the centre too.", "Densities of states are of both spins, and are converged to about 5%, except beside narrow peaks and in dips. Those at the Fermi level are averaged over about 0.1 eV, so beside a steep edge they take in its tail.", "The rest of the states lies in shells that aren't named, such as most elements' outer s, or in no orbital, as between the atoms. Most metals' empty p shells aren't projected on, so their neighbours' counts and shares take in part of that weight.", "These states are calculated without spin–orbit coupling, which would split Ta 5d."], "structure": {"cell": {"a": 6.058, "c": 4.071}, "sites": [["Ta", "4g", 0.1604, 0.6604, 0], ["Ru", "2b", 0, 0, 0.5], ["Si", "4h", 0.362, 0.862, 0.5]], "relaxed_in": "r²SCAN", "starting_structure": "a calculated one from the Alexandria database"}, "values": {"filled_shells": {"Ta 5d": {"electrons_per_atom": 4.1, "centre_eV": -3.01, "lower_mark_eV": -6.9, "upper_mark_eV": -0.7}, "Ru 4d": {"electrons_per_atom": 7.5, "centre_eV": -3.19, "lower_mark_eV": -6.0, "upper_mark_eV": -1.2}, "Si 3p": {"electrons_per_atom": 2.8, "centre_eV": -4.67, "lower_mark_eV": -8.3, "upper_mark_eV": -2.0}}, "states_at_the_fermi_level_per_eV_per_atom": 0.15, "mean_states_per_eV_per_atom_in_ranges_from_the_fermi_level": {"−1.5 to 0 eV": 0.48, "−0.3 to 0 eV": 0.18, "0 to 0.3 eV": 0.27, "0 to 1.5 eV": 0.55}, "shares_at_the_fermi_level_percent": {"Ta 5d": 77, "Ru 4d": 12, "Si 3p": 4, "the rest": 7}, "states_at_the_fermi_level_per_eV_per_atom_of_its_element": {"Ta 5d": 0.29, "Ru 4d": 0.089, "Si 3p": 0.016}}, "ground_state": {"method": "r²SCAN", "program": "our DFT code", "energy_above_hull_meV_per_atom": 72, "magnetic_order": "none"}, "notes_on_the_results": {"notes": ["Within 1.5 eV of the Fermi level the density of states, per eV and atom and averaged over about 0.1 eV, is highest (1.02) at +0.50 eV. It stays above half of that from +0.28 to +0.72 eV. Within 1.5 eV of the Fermi level it is lowest (0.14) at +0.05 eV."]}, "run_times": {"this_property": ["Our DFT code, r²SCAN single point with density of states (10 atoms, 324 k-points, 1,936-point k-mesh for the density of states): 14 s on 16 vCPUs (AMD EPYC)."]}}